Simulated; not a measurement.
{"formula": "YMoN3", "space_group": "C2/c", "property": "Seebeck coefficient against doping and temperature", "of": {"carriers": "electrons"}, "method": {"name": "Boltzmann equation at a constant relaxation time, on r²SCAN's bands with spin–orbit coupling", "program": "The DFT code and BoltzTraP2 26.3.1"}, "notes": ["BoltzTraP2 interpolated the bands from 263 k-points that symmetry leaves distinct, and misses further points near the edges by about 2 meV.", "Each mass is that of one parabolic band with as many electrons and the same conductivity or Seebeck coefficient.", "The values without an axis are for grains of all orientations side by side. In so low a symmetry the axes are the conductivity's principal ones, which are found anew at each doping and temperature.", "While one sign of carrier conducts, the coefficient depends on how the relaxation time changes with energy, and not on its length. The second set of values has scattering in proportion to the density of states, which in doped crystals missed measurements by more, nearly always falling short, and sometimes had the wrong sign.", "Doping only moves the Fermi level in the static crystal's bands, which is crude at 10²¹ per cm³. Phonon drag and polarons are left out, and whether the crystal can be so doped or so heated isn't calculated.", "The remaining notes are on the crystal's structure and ground state.", "The gap in r²SCAN is typically 20 to 30% too narrow, by our tests."], "caution": "Some of these results are doubtful; see the notes after them.", "structure": {"cell": {"a": 10.927, "b": 9.396, "c": 6.2, "beta": 110.74}, "sites": [["Y", "4e", 0, 0.0872, 0.25], ["Y", "4e", 0, 0.6981, 0.25], ["Mo", "8f", 0.2097, 0.4078, 0.2358], ["N", "8f", 0.1107, 0.1116, 0.6523], ["N", "8f", 0.1344, 0.2415, 0.1517], ["N", "8f", 0.1417, 0.4952, 0.4529]], "relaxed_in": "r²SCAN", "starting_structure": "a calculated one from the Materials Project"}, "values": {"net_doping_per_cm3": [1e+18, 1e+19, 1e+20, 1e+21], "seebeck_coefficient_microvolt_per_K": {"300 K": [-636, -439, -251, -103], "600 K": [-748, -550, -354, -170], "900 K": [-798, -600, -402, -209]}, "seebeck_coefficient_with_scattering_by_density_of_states_microvolt_per_K": {"300 K": [-540, -343, -154, -21], "600 K": [-660, -462, -267, -96], "900 K": [-732, -534, -338, -155]}, "seebeck_coefficient_by_axis_microvolt_per_K": {"best conducting": {"300 K": [-635, -438, -250, -105], "600 K": [-750, -552, -356, -173], "900 K": [-801, -602, -405, -212]}, "second": {"300 K": [-634, -436, -249, -96], "600 K": [-741, -543, -346, -162], "900 K": [-790, -592, -394, -201]}, "third": {"300 K": [-646, -449, -261, -113], "600 K": [-757, -559, -362, -176], "900 K": [-804, -606, -408, -214]}}, "conductivity_over_relaxation_time_1e18_per_ohm_m_s": {"300 K": [0.017, 0.17, 1.6, 11], "600 K": [0.01, 0.1, 0.98, 8.1], "900 K": [0.0072, 0.072, 0.71, 6.4]}, "conductivity_over_relaxation_time_by_axis_1e18_per_ohm_m_s": {"best conducting": {"300 K": [0.026, 0.26, 2.5, 17], "600 K": [0.015, 0.15, 1.5, 13], "900 K": [0.011, 0.11, 1.1, 10]}, "second": {"300 K": [0.017, 0.17, 1.6, 11], "600 K": [0.0096, 0.096, 0.94, 7.6], "900 K": [0.0067, 0.067, 0.66, 5.8]}, "third": {"300 K": [0.0078, 0.078, 0.75, 5.6], "600 K": [0.005, 0.05, 0.49, 4.2], "900 K": [0.0037, 0.037, 0.36, 3.3]}}, "fermi_level_above_the_conduction_band_bottom_eV": {"300 K": [-0.12, -0.06, 0.0, 0.09], "600 K": [-0.33, -0.21, -0.09, 0.04], "900 K": [-0.56, -0.38, -0.2, -0.01]}, "conductivity_mass_in_electron_masses": {"300 K": [1.6, 1.7, 1.7, 2.5], "600 K": [2.8, 2.8, 2.9, 3.5], "900 K": [3.9, 3.9, 4.0, 4.4]}, "seebeck_mass_in_electron_masses": {"300 K": [3.0, 3.0, 3.2, 3.7], "600 K": [3.6, 3.6, 3.6, 3.7], "900 K": [3.5, 3.5, 3.5, 3.5]}, "highest_power_factor_over_relaxation_time_1e10_W_per_m_K2_s": {"300 K": 14, "600 K": 24, "900 K": 28}, "doping_at_that_power_factor_per_cm3": {"300 K": 5e+20, "600 K": 9e+20, "900 K": 1e+21}, "seebeck_coefficient_at_that_power_factor_microvolt_per_K": {"300 K": -148, "600 K": -179, "900 K": -209}, "gap_of_these_bands_eV": 2.32}, "ground_state": {"method": "r²SCAN", "program": "dft", "energy_above_hull_meV_per_atom": 0, "magnetic_order": "none"}, "notes_on_the_results": {"notes": ["The bands have a gap of 2.32 eV, against a gap of 2.32 eV without spin–orbit coupling.", "Within 0.3 eV of their bottom, the conduction bands have minima at a point near k = (0.17, 0, −0.39) (2 valleys), at a point near k = (0, 0.6, 0) (2 valleys, 0.05 eV higher), at a point near k = (0.23, 0.37, −0.25) (4 valleys, 0.17 eV higher) and at a point near k = (0.08, 0.18, −0.38) (4 valleys, 0.29 eV higher). Here k is in the reciprocal axes of the conventional cell. Valleys with a barrier of under 15 meV between them count as one.", "The highest power factor is sought among the dopings of 10¹⁷ to 10²¹ per cm³ that give the coefficient the carriers' own sign, and leave the Fermi level within 0.5 eV of the gap. At 900 K it is still rising at one of those limits."], "on_the_method": {"known_error": "In our only tests with gaps over 1 eV in r²SCAN, on three oxides and TiCoSb, whose gaps reach 2.2 eV, it fell short of all 14 measured coefficients, typically by a third."}}, "run_times": {"this_property": ["r²SCAN+SOC single point with band energies, 3 runs (20 atoms, 36 k-points): from 27 s (bands at 39 k-points) to 68 s (bands at 184 k-points) on 16 vCPUs (AMD EPYC), summing to 2.2 min.", "BoltzTraP2, band interpolation and Boltzmann transport (20 atoms, 17 bands, 263 irreducible k-points): 4 s on 4 vCPUs (AMD EPYC).", "BoltzTraP2, band interpolation and search for valleys (20 atoms, 17 bands, 263 irreducible k-points): 2 s on 4 vCPUs (AMD EPYC).", "Together these used 36 vCPU-minutes."]}}